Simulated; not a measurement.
{"formula": "Ca3Pd4Sb2", "space_group": "C2/m", "property": "Bader charges", "method": {"name": "r²SCAN, with Bader's analysis of the density", "program": "our DFT code", "known_error": "In our tests on over 100 crystals, our DFT code's and VASP's mean charges of an element differed by 0.01 e in the median, and by about 0.3 e at most, in perchlorates, where our DFT code's match a calculation with all the electrons."}, "notes": ["Sites are numbered by element in the order of the structure's list, and are given only where an element's atoms differ by 0.05 e or more.", "A Bader charge is not an oxidation state: in a salt it's usually smaller, and in an alloy it also counts how the atoms share the space.", "Our own script averages the atoms' charges, and gives any maximum of the density on a bond between two like atoms of a non-metal or metalloid to those atoms.", "Electrons between the atoms, as in an electride, count as an atom's unless the density has a maximum there.", "The values leave out spin–orbit coupling."], "structure": {"cell": {"a": 10.248, "b": 4.549, "c": 8.791, "beta": 96.24}, "sites": [["Ca", "2a", 0, 0, 0], ["Ca", "4i", 0.3716, 0, 0.6104], ["Pd", "4i", 0.083, 0, 0.6307], ["Pd", "4i", 0.2649, 0, 0.9113], ["Sb", "4i", 0.3295, 0, 0.2196]], "relaxed_in": "r²SCAN", "starting_structure": "a calculated one from the Alexandria database"}, "values": {"mean_charges_e": {"Ca": 1.42, "Pd": -0.84, "Sb": -0.45}, "charges_of_unlike_sites_e": {"Ca1": 1.46, "Ca2": 1.39, "Pd1": -0.97, "Pd2": -0.71}, "mean_basin_volumes_Å3": {"Ca": 14.5, "Pd": 24.7, "Sb": 30.6}}, "ground_state": {"method": "r²SCAN", "program": "our DFT code", "energy_above_hull_meV_per_atom": 59, "magnetic_order": "none"}, "run_times": {"this_property": ["Our DFT code, r²SCAN single point with Bader charges (9 atoms, 450 k-points): 18 s on 16 vCPUs (AMD EPYC)."]}}